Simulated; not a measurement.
{"material": "amorphous Hf₅₁Ta₄₉ oxide", "nominal_atomic_percent": {"Hf": 15.72, "O": 69.18, "Ta": 15.1}, "how_its_cells_were_made": "The learned potential PET-MAD-S 1.6 cooled 6 melts of about 102 atoms (starting temperature 4500 K) at 98 to 99 K/ps, with its pressure corrected to DFT's, to 45% of their starting temperature, and then to 300 K in a few ps. VASP, in r²SCAN+rVV10 without spin, then relaxed each glass's atoms and volume at 0 K. Springs kept the hot anions from pairing. So fast a quench leaves more disorder than a real glass has, and the composition may really crystallise or unmix.", "cell": "Number 6 of 6. One cell's values scatter about the glass's.", "atoms_in_the_cell": {"Hf": 16, "O": 72, "Ta": 16}, "structure": {"method": "A learned potential's quench, last relaxed in r²SCAN+rVV10 by our DFT code.", "cubic_cell_side_angstrom": 11.149, "positions_angstrom": {"Hf": [[3.25, 10.28, 6.48], [7.87, 2.69, 4.87], [2.46, 0.65, 9.02], [2.22, 2.6, 0.45], [5.0, 3.29, 9.87], [10.76, 10.99, 10.85], [5.3, 4.69, 6.18], [7.66, 8.34, 2.2], [8.13, 10.05, 5.57], [10.91, 3.88, 6.36], [8.95, 9.21, 8.76], [8.6, 6.14, 5.64], [8.58, 1.56, 8.62], [10.26, 7.28, 11.09], [6.58, 7.2, 10.32], [3.76, 8.41, 9.13]], "O": [[6.87, 8.97, 0.44], [2.28, 7.17, 8.68], [8.1, 4.34, 2.06], [6.78, 6.5, 1.24], [4.87, 6.7, 5.85], [2.99, 7.04, 1.85], [4.37, 4.97, 10.87], [4.31, 0.67, 8.04], [4.67, 7.88, 10.96], [1.47, 0.85, 10.85], [4.38, 1.94, 3.05], [10.8, 8.37, 7.67], [6.32, 8.8, 5.33], [3.28, 9.7, 1.66], [2.6, 4.23, 1.74], [4.11, 10.26, 10.3], [8.21, 8.33, 6.85], [9.42, 0.56, 1.09], [10.18, 9.92, 5.49], [10.11, 3.0, 8.07], [9.84, 7.43, 4.74], [8.84, 11.04, 9.76], [0.87, 3.65, 10.53], [1.31, 9.9, 5.94], [5.75, 2.55, 5.53], [10.78, 0.26, 3.46], [6.8, 4.6, 4.66], [9.75, 5.15, 11.15], [9.39, 7.71, 1.63], [8.57, 7.47, 9.9], [10.44, 9.12, 10.18], [7.45, 6.93, 3.79], [9.24, 11.01, 7.35], [1.26, 7.01, 5.94], [7.02, 6.04, 6.9], [5.4, 4.12, 2.11], [3.63, 3.91, 5.34], [0.67, 3.78, 4.6], [0.88, 4.65, 7.91], [10.9, 6.2, 9.4], [7.77, 2.28, 6.88], [4.22, 2.22, 0.48], [0.95, 8.41, 3.42], [0.21, 0.32, 8.73], [1.96, 0.84, 7.04], [9.13, 2.93, 10.22], [6.83, 8.81, 8.84], [6.73, 10.92, 6.86], [2.49, 9.84, 8.39], [9.15, 4.19, 5.36], [6.65, 2.82, 0.19], [4.42, 0.54, 5.58], [5.56, 8.76, 2.66], [3.12, 2.55, 9.55], [7.21, 1.88, 2.92], [4.87, 6.18, 3.25], [6.56, 1.76, 8.99], [5.28, 6.93, 8.68], [10.86, 1.7, 5.88], [4.58, 8.96, 7.33], [1.04, 7.5, 0.36], [5.16, 3.73, 7.89], [8.24, 9.93, 3.35], [0.91, 2.26, 1.96], [5.82, 0.14, 1.26], [3.53, 9.01, 4.78], [10.13, 5.8, 6.87], [2.06, 1.4, 4.4], [7.06, 5.13, 10.1], [0.56, 9.98, 1.14], [9.57, 2.43, 3.48], [8.27, 0.73, 4.86]], "Ta": [[3.9, 5.45, 1.51], [8.09, 4.17, 0.14], [5.85, 1.34, 7.17], [9.04, 0.57, 2.91], [0.23, 8.38, 5.12], [1.71, 8.62, 1.71], [3.74, 2.12, 4.75], [5.74, 1.95, 1.69], [0.38, 2.12, 3.71], [4.94, 9.64, 0.72], [0.69, 6.79, 7.78], [10.72, 4.26, 9.5], [0.06, 0.09, 6.78], [6.7, 5.37, 2.84], [6.25, 7.86, 7.21], [4.92, 7.95, 4.28]]}}, "density": {"method": "The volume that VASP's r²SCAN+rVV10 gave after the learned potential's quench.", "known_error": "It was 4% from the measured density (root mean square) in 45 oxide glasses and dense films.", "g_per_cm3": 8.27}, "thermal_conductivity": {"method": "Calculated by the harmonic theory of Allen and Feldman, in r²SCAN+rVV10 without spin, by our plane-wave PAW DFT code. That relaxed the cell's atoms again at its volume, to 0.003 eV/Å, and found its force constants by perturbation theory, at 500 eV and Γ. They were interpolated to 4×4×4 wavevectors, with the long-ranged forces of the Born charges. A mode's diffusivity sums its couplings to the others by the heat flux, and we gave that sum's delta function a Gaussian's standard deviation of 1.1 meV, which is four spacings of the lower half of the modes. The modes have Bose–Einstein statistics, and the structure is frozen at every temperature. Anharmonicity, the long free paths of sound waves, any electrons' heat and a film's interfaces are left out.", "known_error": "It usually reads low, and it failed its check on films. For about 55 bulk oxide glasses at room temperature, it gave a median 0.8 of the measured value, and 0.65 to 1.1 for eight in ten. About a quarter of those were measured as diffusivities, which we multiplied by our own heat capacities. For 19 oxide and nitride films the median was 0.8 too, but that range was 0.5 to 1.6, and it predicted the changes between one laboratory's films no better than assuming none. In–Zn and In–Ga–Zn oxides read 0.45 to 0.75, and no oxide of Hf or Zr could be checked. Other temperatures are nearly unchecked, and the cold values can be much lower still, as Si₃N₄'s was at 100 K.", "at_300_k_w_per_m_k": 0.702, "along_x_y_and_z_at_300_k_w_per_m_k": [0.685, 0.671, 0.75], "by_temperature_w_per_m_k": {"100 K": 0.358, "150 K": 0.483, "200 K": 0.578, "250 K": 0.649, "300 K": 0.702, "400 K": 0.771, "500 K": 0.811, "600 K": 0.835}}, "dielectric_response": {"method": "Perturbation theory in r²SCAN+rVV10 by our DFT code, on a shifted 2×2×2 mesh, with the ions' part from the harmonic modes at Γ. One soft mode can dominate that part in a cell.", "known_error": "These weren't themselves checked against measurements. In 356 oxide cells both constants were a median 2% above those of a method in VASP, whose static constant erred by about 25% against measured oxides. That one was 1.6 to 1.8 times too high for five of nine films with much La or Zr, and only 0.4 to 0.6 of the four highest measured constants, those of Nb₂O₅, SrTa₂O₆, LaLuO₃ and a bismuth borate.", "electronic_dielectric_constant": 4.22, "static_dielectric_constant": 17.0, "mean_born_charges_e": {"Hf": 5.12, "O": -2.43, "Ta": 5.8}}, "run_times": ["r²SCAN+rVV10 relaxation, perturbation theory with a field and Allen–Feldman sums in our DFT code (104 atoms): 780 s on 16 vCPUs (AMD EPYC)."]}